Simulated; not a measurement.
{"formula": "AlBr3", "space_group": "P2_1/c", "property": "relaxed structure and ground state", "method": {"name": "revPBE", "program": "dft", "in_general": "The crystal is relaxed with density functional theory in a plane-wave PAW code, using revPBE, a GGA functional, with spin. DFT starts from a learned potential's guess (PET-MAD or PET-OMat) where that lies near the starting structure, and from the starting structure too where the guess goes far. A few collinear magnetic orders are tried wherever a moment survives, and the relaxation keeps the starting symmetry unless such an order lowers it. All this is at 0 K, for perfectly ordered crystals, without zero-point energy, spin–orbit coupling, a Hubbard U or long-range dispersion forces."}, "caution": "Some of these results are doubtful; see the notes after them.", "structure": {"cell": {"a": 8.697, "b": 10.453, "c": 12.072, "beta": 97.92}, "sites": [["Al", "4e", 0.1633, 0.0708, 0.0641], ["Br", "4e", 0.0987, 0.5411, 0.3838], ["Br", "4e", 0.2061, 0.2191, 0.534], ["Br", "4e", 0.3379, 0.545, 0.6796]], "relaxed_in": "revPBE", "starting_structure": "a measured one from the Crystallography Open Database", "before_relaxation": {"space_group": "P2_1/c", "cell": {"a": 7.525, "b": 7.095, "c": 10.301, "beta": 96.45}, "sites": [["Al", "4e", 0.1975, 0.0918, 0.0508], ["Br", "4e", 0.0815, 0.5686, 0.3537], ["Br", "4e", 0.2499, 0.1075, 0.5096], ["Br", "4e", 0.4007, 0.5847, 0.6676]]}}, "values": {"volume_Å3_per_atom": 67.94, "density_g_per_cm3": 1.63, "formation_energy_eV_per_atom": -1.166, "band_gap_eV": 4.5, "least_direct_gap_eV": 4.5, "magnetic_order": "none"}, "measured": ["The calculation began from the structure of COD 1557154 (Acta Chemica Scandinavica, 1997, doi:10.3891/acta.chem.scand.51-0442)."], "notes_on_the_results": {"notes": ["Relaxed AlBr₃: space group P2_1/c, 16 atoms in the primitive cell, 67.94 Å³ per atom, 1.63 g/cm³", "Neighbours: Al has 4 Br (2 at 2.27 and 2 at 2.47 Å) [AlBr₄ tetrahedron, angles 93 to 120°]. Br1 has 2 Al at 2.47 Å (87° apart). Br2 has 1 Al at 2.27 Å. Br3 has 1 Al at 2.27 Å. The shortest Al–Al distance is 3.38 Å.", "The strongest bonds, judged by their lengths, form separate Al₂Br₆ groups, and the shortest contact between those is Br–Br at 5.14 Å.", "DFT ends in this structure from a learned potential's guess, which lay near the starting structure.", "Formation energy: −1.166 eV per atom, from fcc Al (space group Fm-3m) and solid Br₂ (space group Cmce).", "Magnetism: no moments survive from a start with parallel spins.", "Band gap (revPBE): 4.50 eV, direct, at Γ."], "on_the_method": {"caveats": ["Its layers, chains or molecules are all but unbound in this functional, so its volume probably depends on where the relaxation stopped."]}}, "run_times": {"this_calculation": ["revPBE single point (16 atoms, 18 k-points, spin-polarised): 11 s on 4 vCPUs (AMD EPYC).", "revPBE relaxation (16 atoms, 18 k-points, 23 steps): 59 s on 4 vCPUs (AMD EPYC).", "revPBE relaxation, 2 runs (16 atoms, 2 steps): 6 s (12 k-points) and 7 s (36 k-points) on 16 vCPUs.", "revPBE single point with band energies (16 atoms, 12 k-points, bands at 56 k-points): 10 s on 16 vCPUs (AMD EPYC).", "revPBE single point with band energies (16 atoms, 12 k-points, bands at 5 k-points): 15 s on 4 vCPUs (Intel Xeon).", "Together these used 12 vCPU-minutes."]}}